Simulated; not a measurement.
{"formula": "Zr5Ni4Al", "space_group": "P4/m", "property": "surface energy and work function", "of": {"face": "(1 0 0)", "terminations": ["Zr, with Ni at 0.88 Å beneath it as cut", "Ni, with Zr at 0.47 Å beneath it as cut"]}, "method": {"name": "r²SCAN on a slab", "program": "dft", "known_error": "In our r²SCAN tests, work functions were 0.2 eV too low on average and up to 0.7 (37 faces of 16 crystals), and five elements' mean surface energies within 21% of measurement; compounds' are untested."}, "notes": ["The slab has no spin, so any moment that Ni would take up at the face is left out.", "The surface stress is rough: in our test on one face of a metal, it went from 0.8 to 1.9 N/m with the mesh and the thickness.", "The cut breaks 25.3 Zr–Ni (2.77 to 2.78 Å), 21.1 Zr–Zr (3.31 to 3.42 Å) and 4.2 Ni–Ni (2.58 Å) bonds per nm², for the two new faces together.", "The slab's two sides differ, so its energy and stress are their means, and any pair of numbers is in the order of the terminations.", "The slab is bare and stoichiometric. A learned potential (PET-OMat) chose its cut and starting positions, from which r²SCAN relaxed it, with its middle held. A reconstruction may have been missed, and no other thickness was tried."], "caution": "The crystal's structure or ground state is in some doubt; see the notes after the results.", "structure": {"cell": {"a": 7.166, "c": 3.311}, "sites": [["Zr", "1a", 0, 0, 0], ["Zr", "4k", 0.1878, 0.3525, 0.5], ["Ni", "4j", 0.1224, 0.632, 0], ["Al", "1c", 0.5, 0.5, 0]], "relaxed_in": "r²SCAN", "starting_structure": "a calculated one from the Materials Project", "slab": {"atoms": 20, "thickness_A": 14.3, "surface_cell": {"a": 3.31, "b": 7.17, "gamma": 90.0}}}, "values": {"mean_surface_energy_J_per_m2": 2.13, "work_function_eV": [3.66, 4.25], "mean_tensile_surface_stress_averaged_over_directions_N_per_m": 1.7, "outer_atoms_move_out_from_slab_middle_A": [{"Zr": -0.24}, {"Ni": -0.18}]}, "ground_state": {"method": "r²SCAN", "program": "dft", "energy_above_hull_meV_per_atom": 15, "magnetic_order": "none"}, "notes_on_the_results": {"notes": ["Another cut of this face gives 2.13 J/m².", "The remaining notes are on the crystal's structure and ground state.", "Learned potentials relaxed some other structures of this formula and put them higher, and DFT didn't calculate them, so one may still be lower."]}, "run_times": {"this_property": ["The learned potential PET-OMat, first guess at the structure, which DFT may not use (10 atoms): 8 s on 4 vCPUs (Intel Xeon).", "The learned potential PET-OMat, screening and relaxations of candidate slabs, 3 runs (at most 112 atoms): from 44 s (1 face) to 5.0 min (12 faces) on 16 vCPUs (AMD EPYC), summing to 6.7 min.", "r²SCAN relaxation in a fixed cell, 5 runs (cell with vacuum): from 61 s (20 atoms, 66 k-points, 5 steps) to 9.8 min (60 atoms, 22 k-points, 7 steps) on 16 vCPUs (AMD EPYC), summing to 16 min.", "r²SCAN single point, 10 runs: from 24 s (10 atoms, 1,326 k-points) to 3.5 min (50 atoms, 48 k-points, cell with vacuum) on 16 vCPUs, summing to 13 min.", "Together these used 9.6 vCPU-hours.", "These runs were for 5 cuts of its faces together."]}}